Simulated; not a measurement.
{"formula": "Nb5CrMn4", "space_group": "P4/mmm", "property": "magnetic moments under pressure", "method": {"name": "r²SCAN, from cells of slightly less and more volume with the shape and atoms relaxed, at 0 K", "program": "dft", "known_error": "In our tests of r²SCAN on three strongly magnetic metals, the net moment's fall with pressure was within 12% of the measured one in two of them, but three times too small in YFe₂, and in 29 crystals whose d ln m/d ln V was 1 or more, another meta-GGA found no magnetic order in half, and typically differed by a factor of two in the rest."}, "notes": ["The remaining notes are on the crystal's structure and ground state.", "r²SCAN puts the magnetic metals Cr, Fe and Co too low in energy beside many of their compounds, so one that has been made can seem unstable, most of all where that element is among its competing phases.", "r²SCAN can give a metal moments that are too large, or that the real one lacks, and can choose the wrong order."], "caution": "The crystal's structure or ground state is in some doubt; see the notes after the results.", "structure": {"cell": {"a": 3.059, "c": 15.334}, "sites": [["Nb", "1a", 0, 0, 0], ["Nb", "2g", 0, 0, 0.1989], ["Nb", "2g", 0, 0, 0.398], ["Cr", "1d", 0.5, 0.5, 0.5], ["Mn", "2h", 0.5, 0.5, 0.0993], ["Mn", "2h", 0.5, 0.5, 0.2978]], "relaxed_in": "r²SCAN", "starting_structure": "a calculated one from the Alexandria database"}, "values": {"log_moment_slope_with_log_volume": 8.67, "hydrostatic_bulk_modulus_GPa": 217}, "ground_state": {"method": "r²SCAN", "program": "dft", "energy_above_hull_meV_per_atom": 83, "magnetic_order": "ferromagnetic", "kind_of_order_is_decided_in_this_method": false}, "notes_on_the_results": {"notes": ["With 2% less and more volume (steps of 0.02 in ln V), and the shape and atoms relaxed, in the same magnetic order, the pressure changes by +4.54 and −4.14 GPa, which is a bulk modulus of 217 GPa. Each 1% of volume changes a by 0.32% and c by 0.35%.", "The integral of the spin density's size, which is 0.24 μB per atom, changes by −16.03% when squeezed and by +18.63% when stretched, so d ln m/d ln V is 8.67. The net moment changes by −0.080 and +0.090 μB per formula unit.", "The remaining notes are on the crystal's structure and ground state.", "The magnetic order is undecided, since the lowest states are too close to rank with confidence."]}, "run_times": {"this_property": ["r²SCAN relaxation in a fixed cell, 5 runs (10 atoms, 676 k-points, spin-polarised): from 16 s (1 step) to 31 s (4 steps) on 16 vCPUs (AMD EPYC), summing to 2.0 min."]}}